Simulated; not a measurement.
{"material": "Ga(010) on AlF₃(10−10) (rhombohedral trifluoride structure)", "family": "metal films on oxides and halides", "design": {"metal": "Ga(010)", "substrate": "AlF3(10-10)"}, "interface": "Ga(010) on AlF₃(10−10) (rhombohedral trifluoride structure)", "metal_structure": "α-gallium", "model": "A clean film on a clean face, at 0 K. It is strained to a common cell with at least six of its atoms to a layer, and never to a smaller one or a multiple of that, even where the two lattices match, so it usually meets the face at many different sites. The work of adhesion is the work to part them, or twice the metal's surface energy if that is less. The contact angle follows from it by the Young–Dupré equation.", "method": "r²SCAN+rVV10 with PAW at 450 eV, in the DFT code. The learned potential PET-MAD searched for the face's reconstruction and the film's placing, and DFT relaxed the lowest that it found, with the ceramic's lower half held and the film's outer layers rigid. There is no dipole correction. Each material's crystal and surface energy, and an insulator's band edges, were calculated once beforehand, and aren't among this design's timed runs.", "check_against_measurements": {"summary": "The work of adhesion was compared with published wetting, mostly read at second hand (Harding 1970, Ogino 1973, Li 1992, Gladkikh 2015, and others). Nearly all is of liquid drops, whose works were divided by 0.78, the median ratio of the liquids' measured tensions to the calculated surface energies. On 46 pairs, changes were 0.73 J/m² off, against 0.84 for predicting none, but changes of substrate alone were no better than predicting none, and Fe, Co and Ni on silica came out about 1 J/m² too low. So the least change is supported only for a change of metal. A single contact angle, fitted to all pairs, does better, at 0.60. Pairs that reacted in the laboratory were left out, though some are allowed here, such as Ti on MgO. The angle was not scored, and the height and the barrier are unchecked. Three pairs that were found later, on Y₂O₃ and BaTiO₃, were missed by 0.4 to 0.6 J/m², and leave those figures nearly as they are. Only 16 of the listed crystals were compared, so the rest are unchecked, as are films of Sb, Bi and compounds.", "properties": {"work of adhesion": {"bar": "missed, with an error in a change of 0.73 J/m² where at most 0.45 was allowed, and 73% of signs right where 80% were needed", "least_change_taken_as_resolved": "0.8 J/m²"}}, "failed": {"a work of adhesion's change between two substrates": "an error in a change of 0.68 J/m², against a bar of 0.45 and 0.60 for predicting no change"}}, "caution": "Some of these results are doubtful; see the notes after them.", "work_of_adhesion_J_per_m2": 0.19, "work_to_part_J_per_m2": 0.19, "work_to_part_before_sides_relax_J_per_m2": 0.2, "work_to_part_by_PET_MAD_J_per_m2": 0.21, "contact_angle_degrees": 149, "metal_surface_energy_J_per_m2": 1.32, "ceramic_surface_energy_mean_of_both_faces_J_per_m2": 1.28, "first_layer_above_highest_ceramic_atom_angstrom": 2.33, "first_layer_to_nearest_ceramic_atom": {"Ga–F": {"least_angstrom": 3.0, "mean_angstrom": 3.28}, "Ga–Al": {"least_angstrom": 4.28, "mean_angstrom": 4.49}}, "in_the_top_angstrom_of_a_cell_of_the_bare_face": "2 F", "area_angstrom2": 60.0, "film_principal_strains": [0.0692, -0.0666], "angle_as_laid_between_film_shortest_in_plane_bond_and_face_shortest_repeat_degrees": 52.7, "k_mesh": [5, 2, 1], "electron_barrier_with_HSE06_edges_eV": 2.24, "ceramic_HSE06_gap_on_its_mesh_eV": 10.71, "barrier_range_over_the_middle_atoms_eV": 0.51, "barrier_definition": "The bulk's HSE06 conduction edge, lined up on the electrostatic potential at the slab's middle atoms, less the slab's r²SCAN+rVV10 Fermi level. The range is the span of those atoms' line-ups. That span is between single sites of a thin, relaxed slab, and isn't the mean's error. In 173 test designs the innermost atoms alone moved the mean by at most about 0.25 eV.", "bulk_HSE06_and_r2SCAN_edges_seconds_on_16_CPUs": 45, "crystals": ["AlF₃ is indexed in R-3c, with a = 4.802 Å, c = 12.491 Å, as DFT relaxed it. It started from the Crystallography Open Database's entry 1000467, which PET-MAD relaxed first.", "Ga is indexed in Cmce, with a = 4.461 Å, b = 7.564 Å, c = 4.491 Å, as DFT relaxed it."], "structure_relaxed_by_PET_MAD": {"cell_angstrom": [[-1.723, 4.482, 0.0], [-11.66, -4.482, 0.0], [0.0, 0.0, 31.815]], "elements": ["F", "F", "F", "Al", "Al", "F", "F", "F", "F", "F", "F", "Al", "Al", "F", "F", "F", "F", "F", "F", "Al", "Al", "F", "F", "F", "F", "F", "F", "Al", "Al", "F", "F", "F", "F", "F", "F", "Al", "Al", "F", "F", "F", "F", "F", "F", "Al", "Al", "F", "F", "F", "Ga", "Ga", "Ga", "Ga", "Ga", "Ga", "Ga", "Ga", "Ga", "Ga", "Ga", "Ga", "Ga", "Ga", "Ga", "Ga", "Ga", "Ga", "Ga", "Ga", "Ga", "Ga", "Ga", "Ga", "Ga", "Ga", "Ga", "Ga", "Ga", "Ga", "Ga", "Ga", "Ga", "Ga", "Ga", "Ga"], "positions_angstrom": [[-9.545, -3.097, 5.5], [-5.054, 2.615, 5.503], [-7.877, 0.176, 6.797], [-4.026, -1.445, 6.904], [-11.508, 0.614, 6.903], [-1.625, 1.316, 6.797], [-11.884, -1.04, 6.922], [-5.413, -0.468, 6.921], [-6.192, 1.727, 7.905], [-10.993, -3.19, 7.902], [-3.051, -0.632, 8.058], [-0.953, 2.166, 8.077], [-6.809, -0.006, 8.078], [-10.241, 0.665, 8.059], [-7.124, -1.751, 8.369], [-2.355, 3.25, 8.37], [-1.512, 0.986, 9.309], [-8.015, 0.495, 9.309], [-11.724, -1.414, 9.477], [-7.773, -2.988, 9.477], [-1.943, -0.747, 9.477], [-5.545, -0.08, 9.477], [-4.12, 2.014, 9.749], [-9.263, -2.014, 9.749], [-10.152, 0.212, 10.608], [-3.287, -0.228, 10.606], [-7.016, -2.145, 10.949], [-4.799, 0.74, 10.824], [-10.623, -1.522, 10.823], [-2.548, 3.629, 10.96], [-11.043, -3.25, 11.053], [-6.255, 1.761, 11.046], [-5.421, -0.472, 12.0], [-11.899, -1.04, 11.995], [-4.05, 1.597, 12.266], [-11.568, -4.427, 12.296], [-7.448, 2.262, 12.285], [-9.499, -1.656, 12.266], [-8.041, 0.51, 12.441], [-1.542, 0.917, 12.538], [-2.356, 3.27, 13.502], [-7.126, -1.796, 13.49], [-10.877, -3.6, 13.599], [-8.515, -0.822, 13.378], [-2.804, 1.634, 13.425], [-6.401, 2.097, 13.605], [-3.163, 0.952, 14.871], [-9.19, -0.402, 14.806], [-6.533, 2.684, 16.983], [-10.438, 1.164, 17.047], [-14.199, -0.3, 17.051], [-9.021, 3.259, 17.635], [-12.916, 1.972, 16.65], [-16.691, 0.289, 17.647], [-5.71, 0.595, 18.626], [-9.767, -1.126, 18.608], [-13.183, -2.455, 18.604], [-8.252, 1.072, 18.842], [-12.154, -0.009, 18.712], [-15.772, -1.843, 18.843], [-8.538, 2.186, 21.108], [-12.425, 0.692, 21.108], [-16.311, -0.802, 21.108], [-7.164, 4.411, 21.108], [-11.05, 2.917, 21.108], [-14.937, 1.424, 21.108], [-7.677, -0.055, 22.533], [-11.564, -1.549, 22.533], [-15.45, -3.043, 22.533], [-6.302, 2.17, 22.533], [-10.189, 0.676, 22.533], [-14.075, -0.817, 22.533], [-6.595, 2.932, 24.89], [-10.482, 1.439, 24.89], [-14.368, -0.055, 24.89], [-9.107, 3.664, 24.89], [-12.993, 2.17, 24.89], [-16.88, 0.676, 24.89], [-5.734, 0.692, 26.315], [-9.62, -0.802, 26.315], [-13.507, -2.296, 26.315], [-8.246, 1.424, 26.315], [-12.132, -0.07, 26.315], [-16.019, -1.564, 26.315]]}, "structure_relaxed_by_DFT": {"cell_angstrom": [[-1.723, 4.482, 0.0], [-11.66, -4.482, 0.0], [0.0, 0.0, 31.815]], "elements": ["F", "F", "F", "Al", "Al", "F", "F", "F", "F", "F", "F", "Al", "Al", "F", "F", "F", "F", "F", "F", "Al", "Al", "F", "F", "F", "F", "F", "F", "Al", "Al", "F", "F", "F", "F", "F", "F", "Al", "Al", "F", "F", "F", "F", "F", "F", "Al", "Al", "F", "F", "F", "Ga", "Ga", "Ga", "Ga", "Ga", "Ga", "Ga", "Ga", "Ga", "Ga", "Ga", "Ga", "Ga", "Ga", "Ga", "Ga", "Ga", "Ga", "Ga", "Ga", "Ga", "Ga", "Ga", "Ga", "Ga", "Ga", "Ga", "Ga", "Ga", "Ga", "Ga", "Ga", "Ga", "Ga", "Ga", "Ga"], "positions_angstrom": [[-9.545, -3.097, 5.5], [-5.054, 2.615, 5.503], [-7.877, 0.176, 6.797], [-4.026, -1.445, 6.904], [-11.508, 0.614, 6.903], [-1.625, 1.316, 6.797], [-11.884, -1.04, 6.922], [-5.413, -0.468, 6.921], [-6.192, 1.727, 7.905], [-10.993, -3.19, 7.902], [-3.051, -0.632, 8.058], [-0.953, 2.166, 8.077], [-6.809, -0.006, 8.078], [-10.241, 0.665, 8.059], [-7.124, -1.751, 8.369], [-2.355, 3.25, 8.37], [-1.512, 0.986, 9.309], [-8.015, 0.495, 9.309], [-11.724, -1.414, 9.477], [-7.773, -2.988, 9.477], [-1.943, -0.747, 9.477], [-5.545, -0.08, 9.477], [-4.12, 2.014, 9.749], [-9.263, -2.014, 9.749], [-10.158, 0.206, 10.578], [-3.295, -0.236, 10.574], [-7.004, -2.167, 10.921], [-4.796, 0.74, 10.842], [-10.623, -1.528, 10.844], [-2.55, 3.64, 10.922], [-11.048, -3.255, 11.032], [-6.261, 1.747, 11.023], [-5.422, -0.492, 11.973], [-11.918, -1.044, 11.965], [-4.019, 1.578, 12.247], [-11.587, -4.433, 12.293], [-7.446, 2.242, 12.286], [-9.496, -1.621, 12.266], [-8.033, 0.491, 12.446], [-1.558, 0.908, 12.516], [-2.361, 3.25, 13.45], [-7.12, -1.8, 13.445], [-10.857, -3.585, 13.538], [-8.513, -0.826, 13.423], [-2.802, 1.611, 13.457], [-6.356, 2.078, 13.55], [-3.227, 0.856, 14.83], [-9.205, -0.352, 14.811], [-6.558, 2.719, 17.002], [-10.528, 1.193, 17.049], [-14.203, -0.364, 16.918], [-9.066, 3.251, 17.691], [-12.957, 1.934, 16.542], [-16.656, 0.255, 17.771], [-5.739, 0.632, 18.62], [-9.877, -1.124, 18.61], [-13.08, -2.49, 18.595], [-8.327, 1.017, 18.846], [-12.268, 0.037, 18.718], [-15.671, -1.883, 18.87], [-8.549, 2.194, 21.097], [-12.435, 0.7, 21.097], [-16.322, -0.794, 21.097], [-7.174, 4.42, 21.097], [-11.06, 2.926, 21.097], [-14.947, 1.432, 21.097], [-7.687, -0.047, 22.522], [-11.574, -1.541, 22.522], [-15.46, -3.035, 22.522], [-6.313, 2.179, 22.522], [-10.199, 0.685, 22.522], [-14.086, -0.809, 22.522], [-6.606, 2.941, 24.879], [-10.492, 1.447, 24.879], [-14.379, -0.047, 24.879], [-9.117, 3.673, 24.879], [-13.004, 2.179, 24.879], [-16.89, 0.685, 24.879], [-5.744, 0.7, 26.304], [-9.631, -0.794, 26.304], [-13.517, -2.288, 26.304], [-8.256, 1.432, 26.304], [-12.142, -0.062, 26.304], [-16.029, -1.556, 26.304]]}, "notes_on_the_results": {"warnings": ["Ga(010) is a costly face of α-Ga (1.32 J/m², against 0.75 for (100) by the same method), so it overstates how strongly gallium can hold."]}, "run_times": ["search of a film's placings with PET-MAD (84 atoms): 61 s on 16 vCPUs (AMD EPYC).", "r²SCAN+rVV10 relaxation of a slab, 5 runs (36 to 84 atoms): 25 to 219 s each on 16 vCPUs (AMD EPYC, Intel Xeon).", "r²SCAN+rVV10 levels of a slab (84 atoms): 36 s on 16 vCPUs (AMD EPYC)."]}